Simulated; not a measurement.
{"formula": "Mg10PtBi4", "space_group": "I4/m", "property": "Bader charges", "method": {"name": "r²SCAN+rVV10, with Bader's analysis of the density", "program": "our DFT code", "known_error": "In our tests on over 100 crystals, our DFT code's and VASP's mean charges of an element differed by 0.01 e in the median, and by about 0.3 e at most, in perchlorates, where our DFT code's match a calculation with all the electrons."}, "notes": ["A Bader charge is not an oxidation state: in a salt it's usually smaller, and in an alloy it also counts how the atoms share the space.", "Our own script averages the atoms' charges, and gives any maximum of the density on a bond between two like atoms of a non-metal or metalloid to those atoms.", "The values leave out spin–orbit coupling.", "The remaining notes are on the crystal's structure and ground state.", "The ground state's two gaps alone don't show whether spin–orbit coupling has inverted the bands.", "Without spin–orbit coupling, the gap in r²SCAN+rVV10 of a compound of Pb, Bi or Po can be far wider than the real one, as it is in PbTe and Bi₂Te₃.", "With spin–orbit coupling a gap in r²SCAN+rVV10 is usually too narrow, unless the bands are inverted, so it needn't be nearer the real one than the gap without."], "structure": {"cell": {"a": 10.773, "c": 6.84}, "sites": [["Mg", "4d", 0, 0.5, 0.25], ["Mg", "16i", 0.0894, 0.1776, 0.2209], ["Pt", "2a", 0, 0, 0], ["Bi", "8h", 0.1989, 0.4014, 0]], "relaxed_in": "r²SCAN+rVV10", "starting_structure": "a calculated one from the Alexandria database"}, "values": {"mean_charges_e": {"Mg": 1.49, "Pt": -5.08, "Bi": -2.45}, "mean_basin_volumes_Å3": {"Mg": 8.5, "Pt": 66.6, "Bi": 61.3}}, "ground_state": {"method": "r²SCAN+rVV10", "program": "our DFT code", "energy_above_hull_meV_per_atom": 0, "magnetic_order": "none"}, "run_times": {"this_property": ["Our DFT code, r²SCAN+rVV10 single point with Bader charges (15 atoms, 96 k-points): 39 s on 4 vCPUs (AMD EPYC)."]}}